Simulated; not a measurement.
{"material": "amorphous Hf₀.₆Zr₀.₄O₂ on monolayer MoS₂", "family": "amorphous insulators on monolayer channels", "design": {"channel": "MoS2", "host": "Hf", "guest": "Zr", "share": 0.4, "nitrogen": 0}, "what": "one periodic stack of amorphous Hf₀.₆Zr₀.₄O₂ and monolayer MoS₂, with two interfaces", "formula": "Hf21Mo12Zr14H8O74S24", "method": "A stack is periodic, with one perfect trigonal prismatic sheet of 12 formula units between the two faces of a film of the insulator. The film was melted and quenched alone by the learned potential PET-MAD, with every mass set to 25 u, and four hydrogens on each face, which extra anions balance (two H₂O in an oxide). Restraints kept it within 21 Å, the anions apart, and each hydrogen on an anion near its face. That potential, with D3's dispersion, laid the sheet on the film and set the stack's height. Then r²SCAN+rVV10 relaxed its atoms for up to about eight steps at Γ, and r²SCAN at one other k-point lined up the sheet and the film's middle by the potentials at their atoms. The insulator's edges are medians over 6 cells of the glass alone, which PET-MAD quenched and r²SCAN relaxed. They are from PBE0 with 1/ε∞ of exact exchange, in one snapshot of PET-MAD's zero-point and 300 K vibrations. The sheet is cut from the 2H crystal, as r²SCAN+rVV10 relaxes that. Its edges are the free sheet's in HSE06, each moved as spin–orbit coupling moves r²SCAN's. The code is our DFT code, but for the crystal, the spin–orbit shifts and the glass's ε∞, which are VASP's.", "check_against_measurements": {"summary": "This method failed its check, against 20 barriers for holes by photoemission on MoS₂ and WS₂ of one or more layers. A change of insulator was 1.31 eV off (root mean square), where 0.5 was allowed and predicting no change gives 1.28. The values were 1.0 eV off, and the worst, one each of TiO₂ and ZnO, 2.5 eV. Three changes of channel on silica were 0.95 eV off, against 0.57. Six conduction edges by internal photoemission were from 0.4 eV too low to 1.4 eV too high. These figures are from before hydrogen was tethered to the anions in the melt. The channel's gap, which the barrier for electrons subtracts, is unchecked, as are the density, the permittivity and the bonds.", "properties": {}}, "caveats": ["The barriers rest on the dipoles of the film's faces, which the potential and the assumed amount of hydrogen set, and the standard errors leave that out. The potential feels no long-range field, and nothing keeps a film unpolarised. So a stack's barriers are for the film's middle, between faces whose own can differ by 2 eV. An insulator that is grown on a sheet may meet it quite differently, and its screening of the sheet's gap isn't included.", "A stack has a gap if r²SCAN gives it over 0.3 eV at its one k-point. The others are averaged in, and the mean is unsound if they are the majority.", "By our own rule, a cell is partly crystallised if its cations' strongest Bragg peak is over half a perfect crystal's. Glassy ones have 0.15 to 0.4 of it, and some lie between.", "The hybrid's gaps of these glasses can miss those of real films by about 2 eV either way. Silica's is 9.9 eV against a measured 8.9 (Afanas'ev and Stesmans, 2000).", "The quick quench leaves defects in some films, such as molecules of water, or silicon with under four anions."], "against_photoemission": "This very pair wasn't compared. In the check's Hf₀.₆₄Al₀.₃₆O₁.₈₂ on multilayer MoS₂, the barrier for holes is 0.34 eV below one group's measured value. In the check's HfO₂ on multilayer MoS₂, the barrier for holes is 0.19 eV above the median of 2 series of measurements (whose values span 0.2 eV). This design may miss by another amount.", "this_stack": {"electron_barrier_ev": 1.658, "hole_barrier_ev": 2.051, "r2scan_gap_at_one_k_point_ev": 2.115}, "mean_of_all_stacks": {"electron_barrier_ev": 2.072, "hole_barrier_ev": 1.637, "percent_with_a_gap": 100.0}, "partly_crystallised": false, "strongest_bragg_peak_of_the_cations": 0.268, "closest_pair_across_without_hydrogen": {"atoms": "S–O", "angstrom": 2.77}, "hydrogens_on_no_anion": 0, "oxygens_with_two_or_more_hydrogens": 0, "quench_ps": 14.1, "structure_from_learned_potential": {"lattice_angstrom": [[11.0, 0.0, 0.0], [-5.5, 9.526, 0.0], [0.0, 0.0, 23.4]], "sites_fractional": [["Mo", 0.1644, 0.6588, 0.0605], ["S", 0.8325, 0.3261, 0.993], ["S", 0.8309, 0.3253, 0.1259], ["Mo", 0.3314, 0.9931, 0.0598], ["S", 0.9995, 0.6623, 0.9947], ["S", 0.9973, 0.6585, 0.127], ["Mo", 0.1647, 0.1589, 0.0598], ["S", 0.8326, 0.8256, 0.9935], ["S", 0.8299, 0.8257, 0.1261], ["Mo", 0.3311, 0.4922, 0.0597], ["S", 0.9988, 0.1594, 0.9933], ["S", 0.9978, 0.1586, 0.1263], ["Mo", 0.499, 0.8256, 0.0593], ["S", 0.1647, 0.4933, 0.9939], ["S", 0.1648, 0.4915, 0.1265], ["Mo", 0.4968, 0.3243, 0.0583], ["S", 0.1645, 0.9923, 0.9938], ["S", 0.1664, 0.9944, 0.1267], ["Mo", 0.6639, 0.6581, 0.0592], ["S", 0.3296, 0.3255, 0.9928], ["S", 0.332, 0.3259, 0.1257], ["Mo", 0.832, 0.9925, 0.0592], ["S", 0.4972, 0.6583, 0.9929], ["S", 0.4981, 0.6589, 0.1258], ["Mo", 0.665, 0.1585, 0.0591], ["S", 0.3304, 0.8252, 0.9938], ["S", 0.333, 0.8271, 0.126], ["Mo", 0.8319, 0.4924, 0.0593], ["S", 0.4975, 0.1575, 0.9925], ["S", 0.4989, 0.1602, 0.1255], ["Mo", 0.999, 0.8268, 0.0609], ["S", 0.6655, 0.4924, 0.9924], ["S", 0.6625, 0.4893, 0.1244], ["Mo", 0.9983, 0.3254, 0.0599], ["S", 0.6654, 0.992, 0.9926], ["S", 0.6667, 0.9929, 0.125], ["Hf", 0.9129, 0.8327, 0.7641], ["Hf", 0.5636, 0.791, 0.5103], ["Zr", 0.9512, 0.1193, 0.3137], ["Zr", 0.4862, 0.5043, 0.4001], ["O", 0.8381, 0.3916, 0.4177], ["Hf", 0.6589, 0.289, 0.4618], ["O", 0.9921, 0.0259, 0.7933], ["O", 0.7844, 0.3562, 0.8018], ["O", 0.977, 0.3123, 0.2647], ["Zr", 0.7615, 0.159, 0.5876], ["O", 0.7293, 0.6614, 0.6852], ["O", 0.9409, 0.2644, 0.7319], ["O", 0.406, 0.8845, 0.8121], ["O", 0.4776, 0.2696, 0.6488], ["Zr", 0.1761, 0.0991, 0.4683], ["O", 0.1903, 0.7711, 0.386], ["O", 0.077, 0.6606, 0.5995], ["O", 0.299, 0.8133, 0.7055], ["Zr", 0.2037, 0.66, 0.536], ["O", 0.4438, 0.8945, 0.3551], ["O", 0.1171, 0.6052, 0.773], ["O", 0.3411, 0.5611, 0.3759], ["O", 0.3877, 0.8137, 0.4828], ["O", 0.4006, 0.1079, 0.2921], ["O", 0.728, 0.6056, 0.2388], ["O", 0.5831, 0.0332, 0.7083], ["O", 0.2152, 0.3101, 0.7584], ["O", 0.0886, 0.7352, 0.4937], ["O", 0.5362, 0.0695, 0.5872], ["O", 0.0915, 0.5079, 0.3592], ["O", 0.8974, 0.9407, 0.3497], ["O", 0.2818, 0.9636, 0.6226], ["Hf", 0.3813, 0.5695, 0.6296], ["O", 0.75, 0.2855, 0.6525], ["O", 0.4578, 0.5801, 0.4818], ["O", 0.5758, 0.6639, 0.588], ["O", 0.717, 0.0627, 0.7986], ["O", 0.1683, 0.4404, 0.851], ["O", 0.2032, 0.486, 0.5745], ["O", 0.9988, 0.2471, 0.3799], ["O", 0.3848, 0.748, 0.589], ["O", 0.8737, 0.6724, 0.4372], ["O", 0.4337, 0.4927, 0.698], ["O", 0.148, 0.1774, 0.2912], ["Hf", 0.2491, 0.8925, 0.7755], ["O", 0.5622, 0.309, 0.5359], ["O", 0.3353, 0.0573, 0.4946], ["O", 0.9567, 0.1941, 0.608], ["O", 0.0565, 0.8039, 0.8118], ["O", 0.1799, 0.1677, 0.6676], ["O", 0.5605, 0.9978, 0.2401], ["O", 0.2131, 0.5396, 0.6833], ["Hf", 0.7069, 0.5149, 0.31], ["Hf", 0.4039, 0.1504, 0.5783], ["Hf", 0.8829, 0.3564, 0.3336], ["O", 0.3194, 0.0904, 0.7567], ["Zr", 0.3098, 0.1924, 0.3327], ["Hf", 0.386, 0.2822, 0.7248], ["Hf", 0.8083, 0.8193, 0.417], ["O", 0.6908, 0.94, 0.5777], ["O", 0.9236, 0.8531, 0.5916], ["O", 0.77, 0.1363, 0.3247], ["O", 0.6705, 0.8782, 0.4419], ["O", 0.7217, 0.7166, 0.5018], ["O", 0.4431, 0.6497, 0.7865], ["Zr", 0.2885, 0.6926, 0.3364], ["O", 0.2374, 0.0389, 0.395], ["Zr", 0.2418, 0.5076, 0.7713], ["O", 0.4899, 0.3929, 0.3298], ["O", 0.914, 0.9559, 0.687], ["Hf", 0.5979, 0.5896, 0.7615], ["Zr", 0.715, 0.4553, 0.6587], ["Hf", 0.4465, 0.9133, 0.6444], ["O", 0.8955, 0.5324, 0.7045], ["Hf", 0.0998, 0.9662, 0.6384], ["Hf", 0.0329, 0.1536, 0.7291], ["O", 0.5406, 0.1318, 0.4093], ["O", 0.7871, 0.6352, 0.801], ["O", 0.6914, 0.3187, 0.3043], ["O", 0.7592, 0.5528, 0.5741], ["O", 0.9861, 0.9333, 0.4717], ["O", 0.6077, 0.4067, 0.7316], ["O", 0.2675, 0.6674, 0.2549], ["O", 0.7077, 0.8091, 0.773], ["Hf", 0.7333, 0.8203, 0.6385], ["Hf", 0.5672, 0.503, 0.5325], ["O", 0.0671, 0.8291, 0.7033], ["Zr", 0.9086, 0.7254, 0.5259], ["O", 0.1174, 0.2544, 0.4914], ["O", 0.546, 0.7926, 0.6781], ["O", 0.9875, 0.5413, 0.8868], ["Hf", 0.3554, 0.9443, 0.4275], ["Hf", 0.0088, 0.6085, 0.4165], ["O", 0.769, 0.2367, 0.5147], ["O", 0.6719, 0.6492, 0.3641], ["Hf", 0.751, 0.2271, 0.7408], ["O", 0.113, 0.5219, 0.4694], ["Zr", 0.1475, 0.2786, 0.5749], ["O", 0.4616, 0.4046, 0.8069], ["O", 0.9002, 0.5638, 0.3338], ["O", 0.3798, 0.4026, 0.5804], ["Hf", 0.0987, 0.6418, 0.6831], ["O", 0.5958, 0.4393, 0.4494], ["Zr", 0.9257, 0.5586, 0.8109], ["Zr", 0.1591, 0.3987, 0.4202], ["O", 0.2899, 0.3023, 0.4113], ["Hf", 0.5651, 0.0873, 0.313], ["Zr", 0.5527, 0.8679, 0.767], ["O", 0.1899, 0.1102, 0.5618], ["H", 0.7659, 0.6863, 0.2144], ["H", 0.0669, 0.3804, 0.2493], ["H", 0.4819, 0.9689, 0.2149], ["H", 0.2791, 0.7014, 0.2164], ["H", 0.0555, 0.5091, 0.887], ["H", 0.7836, 0.0758, 0.8279], ["H", 0.1316, 0.3455, 0.8639], ["H", 0.3931, 0.3959, 0.8347]]}, "structure_after_r2scan": {"lattice_angstrom": [[11.0, 0.0, 0.0], [-5.5, 9.526, 0.0], [0.0, 0.0, 23.4]], "sites_fractional": [["Mo", 0.1787, 0.7234, 0.0468], ["S", 0.8434, 0.3865, 0.9803], ["S", 0.845, 0.3899, 0.1135], ["Mo", 0.3455, 0.0564, 0.0465], ["S", 0.0132, 0.7242, 0.9795], ["S", 0.0109, 0.7227, 0.1131], ["Mo", 0.1792, 0.2232, 0.0459], ["S", 0.8465, 0.8904, 0.9787], ["S", 0.8448, 0.8892, 0.1125], ["Mo", 0.3465, 0.5565, 0.0465], ["S", 0.0123, 0.2238, 0.9793], ["S", 0.0122, 0.2222, 0.1128], ["Mo", 0.5125, 0.8895, 0.0462], ["S", 0.18, 0.5574, 0.9809], ["S", 0.1792, 0.5563, 0.1134], ["Mo", 0.5118, 0.3888, 0.0454], ["S", 0.1793, 0.0563, 0.9793], ["S", 0.1786, 0.0568, 0.113], ["Mo", 0.679, 0.7234, 0.045], ["S", 0.3454, 0.39, 0.979], ["S", 0.3462, 0.3892, 0.1128], ["Mo", 0.8455, 0.0563, 0.0458], ["S", 0.5115, 0.723, 0.9789], ["S", 0.5138, 0.7233, 0.1128], ["Mo", 0.6781, 0.2221, 0.047], ["S", 0.3451, 0.8895, 0.9797], ["S", 0.3464, 0.8901, 0.1133], ["Mo", 0.846, 0.5559, 0.0455], ["S", 0.5121, 0.2216, 0.9794], ["S", 0.5117, 0.2235, 0.1133], ["Mo", 0.0123, 0.8899, 0.0462], ["S", 0.6792, 0.5557, 0.9783], ["S", 0.6784, 0.5564, 0.1106], ["Mo", 0.0117, 0.3895, 0.0466], ["S", 0.6784, 0.0564, 0.9793], ["S", 0.6797, 0.0558, 0.1129], ["Hf", 0.9077, 0.8223, 0.7676], ["Hf", 0.5605, 0.7718, 0.5145], ["Zr", 0.9452, 0.095, 0.3186], ["Zr", 0.4831, 0.4846, 0.4042], ["O", 0.8354, 0.3693, 0.4231], ["Hf", 0.6558, 0.2688, 0.4667], ["O", 0.9831, 0.0186, 0.7928], ["O", 0.7787, 0.3429, 0.8074], ["O", 0.974, 0.2892, 0.27], ["Zr", 0.7591, 0.1437, 0.5954], ["O", 0.7237, 0.6444, 0.6904], ["O", 0.9372, 0.2563, 0.7392], ["O", 0.4041, 0.8751, 0.8169], ["O", 0.4765, 0.2553, 0.6534], ["Zr", 0.1714, 0.0784, 0.4731], ["O", 0.187, 0.7499, 0.3899], ["O", 0.072, 0.6434, 0.6036], ["O", 0.2979, 0.7998, 0.7107], ["Zr", 0.1999, 0.6416, 0.5401], ["O", 0.4391, 0.8731, 0.359], ["O", 0.1156, 0.5953, 0.7765], ["O", 0.3374, 0.5404, 0.3799], ["O", 0.385, 0.7938, 0.4869], ["O", 0.3972, 0.0855, 0.2974], ["O", 0.7159, 0.566, 0.2409], ["O", 0.58, 0.0159, 0.7121], ["O", 0.2067, 0.2947, 0.7575], ["O", 0.0857, 0.7158, 0.4974], ["O", 0.5356, 0.0562, 0.5935], ["O", 0.0881, 0.4865, 0.3638], ["O", 0.8964, 0.9193, 0.3557], ["O", 0.2781, 0.945, 0.6265], ["Hf", 0.3779, 0.5537, 0.6341], ["O", 0.7478, 0.27, 0.6603], ["O", 0.4549, 0.5606, 0.4858], ["O", 0.571, 0.6461, 0.5913], ["O", 0.7162, 0.0432, 0.8034], ["O", 0.1585, 0.4173, 0.8534], ["O", 0.1996, 0.4675, 0.5787], ["O", 0.9953, 0.2251, 0.3851], ["O", 0.3807, 0.731, 0.5932], ["O", 0.8688, 0.6486, 0.4424], ["O", 0.4306, 0.4777, 0.7015], ["O", 0.1431, 0.1555, 0.2969], ["Hf", 0.2445, 0.8778, 0.7803], ["O", 0.5567, 0.2888, 0.5399], ["O", 0.3313, 0.0359, 0.4996], ["O", 0.9578, 0.179, 0.6205], ["O", 0.05, 0.7934, 0.8152], ["O", 0.1787, 0.1493, 0.6701], ["O", 0.5646, 0.9764, 0.2436], ["O", 0.2092, 0.5262, 0.6871], ["Hf", 0.7019, 0.4884, 0.3147], ["Hf", 0.4009, 0.1338, 0.5832], ["Hf", 0.8791, 0.3332, 0.3391], ["O", 0.3153, 0.075, 0.7606], ["Zr", 0.3064, 0.1709, 0.3371], ["Hf", 0.3791, 0.2663, 0.7286], ["Hf", 0.8052, 0.7966, 0.4221], ["O", 0.6885, 0.9244, 0.5828], ["O", 0.9189, 0.8324, 0.5957], ["O", 0.7663, 0.1139, 0.3306], ["O", 0.6698, 0.8588, 0.447], ["O", 0.7185, 0.6948, 0.5065], ["O", 0.4347, 0.6334, 0.7903], ["Zr", 0.2844, 0.6715, 0.3399], ["O", 0.2344, 0.0187, 0.4001], ["Zr", 0.2339, 0.4905, 0.7748], ["O", 0.4857, 0.3704, 0.3349], ["O", 0.9084, 0.9378, 0.6892], ["Hf", 0.5915, 0.574, 0.7664], ["Zr", 0.7082, 0.4372, 0.6648], ["Hf", 0.4423, 0.8959, 0.6485], ["O", 0.8926, 0.5214, 0.7105], ["Hf", 0.0961, 0.9476, 0.6415], ["Hf", 0.024, 0.1422, 0.7265], ["O", 0.5387, 0.1102, 0.4149], ["O", 0.7815, 0.6232, 0.8053], ["O", 0.6865, 0.2942, 0.3102], ["O", 0.7518, 0.5315, 0.5804], ["O", 0.9825, 0.9107, 0.4766], ["O", 0.6009, 0.3908, 0.7378], ["O", 0.2637, 0.6493, 0.2583], ["O", 0.7012, 0.7938, 0.7765], ["Hf", 0.728, 0.8008, 0.6422], ["Hf", 0.5626, 0.4827, 0.5367], ["O", 0.0647, 0.8143, 0.7074], ["Zr", 0.9046, 0.7033, 0.5309], ["O", 0.1127, 0.2347, 0.4968], ["O", 0.5405, 0.7737, 0.6817], ["O", 0.997, 0.5393, 0.8863], ["Hf", 0.3517, 0.9246, 0.4319], ["Hf", 0.0059, 0.5881, 0.4208], ["O", 0.7674, 0.2236, 0.523], ["O", 0.6695, 0.6267, 0.3687], ["Hf", 0.7449, 0.2092, 0.7484], ["O", 0.1101, 0.5025, 0.4738], ["Zr", 0.1451, 0.2609, 0.5802], ["O", 0.4491, 0.3883, 0.8108], ["O", 0.8958, 0.5408, 0.3386], ["O", 0.3749, 0.3833, 0.5848], ["Hf", 0.0951, 0.6291, 0.6873], ["O", 0.5924, 0.4183, 0.4536], ["Zr", 0.9191, 0.5465, 0.8123], ["Zr", 0.1553, 0.3773, 0.4249], ["O", 0.2865, 0.2816, 0.4164], ["Hf", 0.562, 0.0631, 0.316], ["Zr", 0.5453, 0.8513, 0.7712], ["O", 0.1856, 0.091, 0.5657], ["H", 0.7671, 0.593, 0.2056], ["H", 0.0666, 0.3536, 0.2557], ["H", 0.4872, 0.9291, 0.2175], ["H", 0.2293, 0.6448, 0.2202], ["H", 0.0569, 0.497, 0.8847], ["H", 0.795, 0.041, 0.8207], ["H", 0.1082, 0.3215, 0.8665], ["H", 0.3814, 0.3781, 0.8393]]}, "definitions": "The barrier for holes is the channel's valence edge less the insulator's, and that for electrons is the insulator's conduction edge less the channel's. By our own rule, the glass's valence edge passes over one filled level for every 20 anions, which in oxides usually puts it 0.2 to 0.7 eV under the highest, and with nitrogen can put it further. Its conduction edge passes over up to as many empty levels that are spread over fewer than ten atoms.", "run_times": ["r²SCAN and HSE06 on the channel in our DFT code, 2 runs (3 to 12 atoms): 8 to 30 s each on 16 vCPUs (AMD EPYC, Intel Xeon).", "melt, quench and vibrations of the glass with PET-MAD, 6 runs (99 atoms): 1,323 to 3,395 s each on 4 vCPUs (AMD EPYC, Intel Xeon).", "r²SCAN relaxation of the glass in our DFT code, 6 runs (99 atoms): 97 to 280 s each on 16 vCPUs (AMD EPYC, Intel Xeon).", "levels of the glass in our DFT code, once with HSE06 and twice with dielectric-dependent PBE0, 6 runs (99 atoms): 339 to 911 s each on 16 vCPUs (AMD EPYC, Intel Xeon).", "melt and quench of the film with PET-MAD, 16 runs (117 atoms): 685 to 2,008 s each on 4 vCPUs (AMD EPYC, Intel Xeon).", "relaxation of the sheet on the film with PET-MAD and D3, 16 runs (153 atoms): 316 to 652 s each on 4 vCPUs (AMD EPYC, Intel Xeon).", "r²SCAN+rVV10 relaxation of the stack in our DFT code, 16 runs (153 atoms): 73 to 204 s each on 16 vCPUs (AMD EPYC, Intel Xeon)."]}